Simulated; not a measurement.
{"formula": "GdURu2", "space_group": "P4/mmm", "property": "Mössbauer parameters", "of": {"nucleus": "99Ru"}, "method": {"name": "r²SCAN", "program": "dft", "known_error": "In our tests its isomer shifts missed 11 measured ones by 0.06 mm/s on average, of a range of 1.9."}, "notes": ["The parameters are for atoms at rest. Velocities are for the γ ray of 89.4 keV. The coupling is eQVzz, for the excited level's tabulated quadrupole moment Q of +231 mb (Stone, IAEA, INDC(NDS)-0833, 2021).", "The hyperfine field rests on the calculated magnetic order, leaves out its orbital and dipolar parts, which can be as large, and isn't given as a value. In our tests on two oxides, with parallel spins, it was 0.9 and 2.9 times the measured one.", "The isomer shift is against Ru metal, from the density at the nucleus by a straight line that is fitted to the measured shifts of 11 sites. Four of those are complex ions, which we calculated in salts of our own choice. We haven't compared this nucleus's calculated couplings with measured ones.", "Spin–orbit coupling is left out, which can move the gradients at and beside Gd and U. In our tests it moved some heavy elements' by next to nothing, and Bi's in Bi₂Se₃ by over half.", "The gradients are those of the magnetic state, whose order, uneven filling of the orbitals or slight distortion can give a site a gradient or an asymmetry that the structure's symmetry forbids.", "The remaining notes are on the crystal's structure and ground state.", "A partly filled 5f shell has several states in r²SCAN, and a calculation can end in one that is up to 0.1 eV per atom above the lowest, with another gap and another ranking of the magnetic orders. In our tests, r²SCAN's volumes for metals with moments on uranium ran from 4% too small to 7% too large.", "DFT can miss strong correlation in the 5f bands of uranium, so the real states at the Fermi level may be quite different.", "r²SCAN can give a metal moments that are too large, or that the real one lacks, and can choose the wrong order."], "caution": "The crystal's structure or ground state is in some doubt; see the notes after the results.", "structure": {"cell": {"a": 3.348, "c": 7.068}, "sites": [["Gd", "1a", 0, 0, 0], ["U", "1b", 0, 0, 0.5], ["Ru", "2h", 0.5, 0.5, 0.2875]], "relaxed_in": "r²SCAN", "starting_structure": "a calculated one from the Alexandria database"}, "values": {"sites": {"Ru": {"isomer_shift_mm_per_s": -0.03, "quadrupole_coupling_mm_per_s": 0.07, "Vzz_1e21_V_per_m2": 0.9, "asymmetry": 0, "Vzz_axis": "along c (towards a neighbouring Ru)", "contact_hyperfine_field_T": null}}}, "ground_state": {"method": "r²SCAN", "program": "dft", "energy_above_hull_meV_per_atom": 86, "magnetic_order": "ferromagnetic"}, "notes_on_the_results": {"notes": ["At Ru the calculation gives a contact hyperfine field of −2.1 T, counted as positive along the crystal's net spin moment.", "By Löwdin's projections, Ru's d orbitals hold 7.33 electrons, and dxy + dx²−y² − (dxz + dyz)/2 − dz² is −0.03, with z along the axis of Vzz. These counts move charge from anions to cations, so they compare only between sites with like neighbours, and to about 0.03 electron. A positive imbalance makes Vzz more positive, but uneven p orbitals, which aren't counted, often outweigh it.", "The remaining notes are on the crystal's structure and ground state.", "The ground state's moments on uranium are the spins alone, without the orbital moments that spin–orbit coupling brings. The real moments on uranium, and their order, may be quite different, and in many such metals they vanish."]}, "run_times": {"this_property": ["r²SCAN single point with electric field gradients, 2 runs (4 atoms, spin-polarised): 94 s (4,624 k-points) and 3.3 min (12,672 k-points) on 16 vCPUs (Intel Xeon).", "r²SCAN single point (4 atoms, 2,700 k-points, spin-polarised): 2.8 min on 4 vCPUs (Intel Xeon).", "Together these used 89 vCPU-minutes."]}}